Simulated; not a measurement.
{"formula": "BaMg2RhGa", "space_group": "P4/mmm", "property": "magnetic ground state among collinear orders", "method": {"name": "r²SCAN", "program": "dft", "known_error": "On metals with no moment on V to Ni or in an f shell in our tests, it told rightly whether a magnet has a net moment or is an antiferromagnet in 4 of 7, gave moments to 7 of 18 that have no magnetic order, and made weak magnets' moments several times too large. Its competing phases and elements may have used any of our builds. Put on one zero, their energies agreed within 0.13 meV per atom in nine of ten, but about one magnetic run in fifty ended in another state."}, "notes": ["The moments are spins alone, and a site's is that within a sphere whose radius is about 0.4 of its atom's shortest bond.", "The polarisation is averaged over about 0.1 eV."], "caution": "Some of these results are doubtful; see the notes after them.", "values": {"magnetic_order": "ferromagnetic", "kind_of_order_is_decided_in_this_method": false, "net_moment_μB_per_formula_unit": 0.37, "magnetisation_T": 0.035, "site_moments_μB": {"Ba": 0.08, "Rh": 0.04}, "spin_polarisation_at_fermi_level_percent": 34, "list_of_orders": [{"order": "parallel spins", "energy_meV_per_magnetic_atom": 0}, {"order": "no moments", "energy_meV_per_magnetic_atom": 17.1}]}, "structure": {"cell": {"a": 5.066, "c": 4.868}, "sites": [["Ba", "1a", 0, 0, 0], ["Mg", "2e", 0, 0.5, 0.5], ["Rh", "1d", 0.5, 0.5, 0.5], ["Ga", "1c", 0.5, 0.5, 0]], "relaxed_in": "r²SCAN", "starting_structure": "a calculated one from the Alexandria database"}, "ground_state": {"method": "r²SCAN", "program": "dft", "energy_above_hull_meV_per_atom": 12}, "notes_on_the_results": {"notes": ["By their coarse meshes of k-points, the list's energies can be several meV off.", "The magnetic order is undecided, since a rougher run with opposed spins, which are slight within the atomic spheres, ended near or below parallel spins and wasn't followed up. The values are for the lowest of the other states. DFT often gives a metal weak moments that the real one lacks, so this one's may not be real.", "No state is clearly lower than this one, of those found from six collinear starts. The list's distances and energies, per Rh, are from rougher runs with fewer k-points, on the structure relaxed from parallel spins. With the full k-points, and relaxed only where that promised a gain, the best other state lies 16.7 meV per Rh higher. Most of the moment lies outside the spheres of the atoms that count as magnetic, so these energies aren't couplings between those atoms' spins. One rougher run, whose opposed spins are slight within the atomic spheres, ended 1.5 meV per Rh below parallel spins, and isn't counted among the other states. So parallel spins may lead by less or not at all."]}}